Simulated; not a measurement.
{"formula": "PbTcO4Br", "space_group": "C2/m", "property": "refractive index and optical absorption", "method": {"name": "r²SCAN+rVV10 by independent particles, moved to HSE06's gap, without excitons, local fields, phonons or spin–orbit coupling", "program": "dft", "known_error": "In our tests on 54 crystals with direct gaps over 1.2 eV, it missed the refractive index measured below the gap by 3% on average, while Abbe numbers were about a quarter too high, and absorption near the edge was often only half the measured."}, "notes": ["If p, d or f levels of Pb form a band edge, spin–orbit coupling mixes them, which can brighten a weak or forbidden transition, though not one that parity forbids, and can shrink the spread between polarisations.", "The onsets share the error of HSE06's gap. In our tests on 25 oxides of early transition metals to which it gave 2 to 4 eV, HSE06 missed the measured gap, mostly an edge of absorption, by 0.4 eV on average, and was usually too wide.", "In our tests on five halides of Tl or Pb, HSE06's gap with the coupling was 0.4 to 1.0 eV narrower than the measured one.", "Coordinates of k are in the reciprocal axes of the conventional cell.", "The remaining notes are on the crystal's structure and ground state.", "The gap in r²SCAN+rVV10 is typically 20 to 30% too narrow, by our tests."], "caution": "Some of these results are doubtful; see the notes after them.", "structure": {"cell": {"a": 10.79, "b": 7.715, "c": 7.261, "beta": 104.55}, "sites": [["Pb", "4i", 0.2057, 0, 0.1272], ["Tc", "4i", 0.3657, 0, 0.7338], ["O", "4i", 0.28, 0, 0.5018], ["O", "4i", 0.4755, 0, 0.2562], ["O", "8j", 0.1714, 0.3216, 0.1461], ["Br", "4i", 0.0273, 0, 0.7515]], "relaxed_in": "r²SCAN+rVV10", "starting_structure": "a calculated one from the Alexandria database"}, "values": {"refractive_index_at_long_wavelengths": 2.17, "electronic_permittivity": 4.72, "refractive_index_at_589_nm": 2.31, "refractive_index_at_589_nm_by_polarisation": {"along b": 2.16, "at 40° from c": 2.37, "at 26° from a": 2.38}, "birefringence_at_long_wavelengths": 0.18, "birefringence_at_589_nm": 0.219, "abbe_number": 9.3, "onset_of_direct_absorption_at_1_per_μm_eV": 2.88, "onset_above_band_gap_eV": 0.21, "onset_of_direct_absorption_at_10_per_μm_eV": 3.1, "direct_absorption_at_589_nm_per_μm": 0, "efficiency_of_an_ideal_solar_cell_0.5_μm_thick_by_direct_absorption_percent": 5.9}, "ground_state": {"method": "r²SCAN+rVV10", "program": "dft", "energy_above_hull_meV_per_atom": 30, "magnetic_order": "none"}, "notes_on_the_results": {"notes": ["Every transition is moved up by 0.61 eV, which makes the least direct gap 2.76 eV, as in HSE06. The band gap in HSE06 is 2.67 eV, and without phonons nothing is absorbed between the two.", "The transition across r²SCAN+rVV10's least direct gap, at the zone-boundary point k = (1, 0, 0), is forbidden or nearly so: its Kane energy 2|p|²/m is under 0.01 eV. The first transition at that point whose mean Kane energy is 1 eV or more lies 1.33 eV higher.", "Some polarisation reaches 1 per μm at 2.84 eV, and at 2.93 eV all of them do, a spread of 0.09 eV. The first polarisation lies nearly perpendicular to the bc plane and the last at 36° from c, 62° apart.", "Up to 10 eV, the mean ε₂, smoothed by 0.1 eV, has peaks of 2.6 at 3.3 eV, 1.9 at 4.1 eV, 9.1 at 5.1 eV and 6.8 at 7.3 eV.", "Sunlight (AM1.5G) offers 4.3 mA/cm² above the band gap of 2.67 eV, of which a film 500 nm thick on a mirror, with no reflection at its front, absorbs 2.7 by direct transitions. With only the radiative loss of a perfect absorber with that gap, a film's efficiency would be 5.9%.", "Spin–orbit coupling, which is left out, narrows the least direct gap by 0.07 eV, and may move the onsets by as much. The Abbe number would be lower, with the edge so near to blue light."]}, "run_times": {"this_property": ["HSE06 single point with band energies (14 atoms, 30 k-points, bands at 5 k-points): 19 s on 16 vCPUs (Intel Xeon).", "r²SCAN+rVV10 single point with independent-particle optics (14 atoms, 60 k-points, 30-point k-mesh for the optics, 126 bands, k·p interpolation between the k-points): 1.9 min on 4 vCPUs (Intel Xeon).", "r²SCAN+rVV10 single point with independent-particle optics (14 atoms, 60 k-points, 1 k-point for the optics, 34 empty bands): 65 s on 4 vCPUs (Intel Xeon).", "Together these used 17 vCPU-minutes."]}}